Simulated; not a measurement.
{"reaction": "Y(iBu)Cl2 → YCl2 + iBu", "what": "Loss of iBu from dichloro(isobutyl)yttrium as a radical, in the gas", "ligands": {"iBu": "isobutyl"}, "about": "Each species is calculated as one uncharged molecule in vacuum, in its lowest form found, whatever its form in a real solid, liquid or vapour. Molecules are chosen to fill series, and some have never been made.", "series": ["Loss of iBu from M(iBu)Cl2 as a radical, in the gas", "Loss of X from YCl2X as a radical, in the gas", "Loss of iBu from Y(iBu)Z2 as a radical, in the gas"], "method": {"program": "The DFT code, in Gaussian basis sets, with all electrons and scalar relativity (X2C).", "structures": "Shapes, conformers and spins were searched with the learned potential OrbMol-v2. The lowest few of each spin were then relaxed in PBE0-D3(BJ), which also gave the harmonic vibrations. That used x2c-TZVPPall on C and H, and the energies' basis on other atoms.", "energies": "Single points on those structures, each with a search for lower electronic states, in x2c-TZVPPall (quadruple zeta from K on) with added diffuse functions, and with no counterpoise correction. Open shells are unrestricted, and so is a singlet where that lowers it. Each species has the spin that is lowest in ωB97M-V, which is the main method. ωB97M(2) is a double hybrid. Its second-order term can fail badly for a partly filled d shell, above all in the first row.", "CCSD(T)": "On restricted Hartree–Fock orbitals, in x2c-TZVPPall, plus MP2's change on going to x2c-QZVPPall with added diffuse functions. Hf to Hg instead have cc-pwCVTZ-PP and cc-pwCVQZ-PP, with core potentials. The valence is correlated, with any shells just under it, and the rest is frozen. It isn't extrapolated to a complete basis.", "thermal_terms": "An ideal gas at 1 bar, of rigid rotors with PBE0-D3(BJ)'s unscaled harmonic vibrations. The entropy of modes under about 100 cm⁻¹ is damped by Grimme's formula. Only one conformer counts, so entropies and free energies of floppy molecules are rough. All the methods share these terms, and the spin–orbit shift.", "charges_and_bond_orders": "Intrinsic charges and spin populations come from the DFT code's own form of intrinsic atomic orbitals, and bond orders are Wiberg–Mayer indices in similar orbitals.", "spin_orbit_coupling": "Its shift is that of self-consistent two-component PBE0, in a triple-zeta basis with spin–orbit core potentials on heavy atoms. A light degenerate radical has its first-order lowering instead, and a free F, Cl or Br atom has its hydride's shift plus that lowering (an atom's from the DFT code's built-in PBE atom)."}, "check_against_measurements": "This reaction counts as unchecked, as the check had too few cases like it. On 30 measured transition metals' bond enthalpies (nearly all to F, Cl or methyl, and none of them to Zr or Hf), ωB97M-V is off by a mean of 18 kJ/mol (4.8%), and passes the marks that were set beforehand.", "check_of_the_search": "Of 139 random reactions that were searched again, with 2.5 times the effort and other random starts, 0 of 263 species and 2 of 32 saddles came out over 4 kJ/mol lower. The largest fall in a barrier was 41 kJ/mol (13%). The reaction enthalpies moved by a mean of 0.1 kJ/mol (0.04%). That leaves out 1 whose repeat hadn't ended.", "products_less_reactants": {"enthalpy_at_298_K_kJ_per_mol": {"ωB97M-V": 288.9, "PBE0-D3(BJ)": 273.7, "r²SCAN-D4": 266.0, "ωB97M(2)": 280.0, "CCSD(T)": 287.2}, "agreement": "The 5 values agree on its sign. They span 23 kJ/mol, or 8% of ωB97M-V's.", "its_parts_kJ_per_mol": {"ωB97M-V electronic energy": 295.8, "spin–orbit shift": 0.0, "PBE0-D3(BJ) zero-point energy": -7.8, "heating to 298 K": 0.9}, "PBE0-D3(BJ)_entropy_at_298_K_J_per_mol_K": 182, "ωB97M-V_Gibbs_energy_at_1_bar_kJ_per_mol": {"298 K": 235, "500 K": 195, "700 K": 156}, "D3(BJ)_dispersion's_part_of_PBE0's_value_kJ_per_mol": 12.6}, "the_broken_bond_in_PBE0-D3(BJ)": {"ligand": "iBu", "distances_Å": {"Y–C": 2.286}, "bond_order": 0.77, "relaxed_force_constant_N_per_m": 168, "ligand's_intrinsic_charge_e": -0.32, "ligand's_Bader_charge_e": -0.57, "electronic_energy_to_part_the_unrelaxed_fragments_kJ_per_mol": 319, "their_relaxation_afterwards_kJ_per_mol": {"the rest": -3, "the ligand": -37}}, "ceilings_on_the_rate": {"method": "A rough ceiling, as no path was searched: the equilibrium constant, times the rate at which the two products would rejoin if every collision of hard spheres 5 Å across did so, and at most kT/h. A barrier to rejoining, a change of spin or the need to line up makes the real rate lower, perhaps by powers of ten. It's the forward rate alone, in the high-pressure limit, so a small molecule at a reactor's pressure can be far slower, and a surface far faster. The rates aren't checked against measurements, and an error of 10 kJ/mol changes one 8-fold at 300 °C. The methods share their entropies, whose error can be tenfold too, and isn't in the spread.", "200 °C": {"log10_of_the_rate_per_s": {"ωB97M-V": -12.4, "PBE0-D3(BJ)": -10.7, "r²SCAN-D4": -9.8, "ωB97M(2)": -11.4, "CCSD(T)": -12.2}, "spread_across_methods_in_powers_of_ten": 2.5, "in_ωB97M-V": {"set_by": "the products' parting", "ΔH_kJ_per_mol": 287, "log10_of_the_prefactor_of_exp(−ΔH/RT)_per_s": 19.4}}, "300 °C": {"log10_of_the_rate_per_s": {"ωB97M-V": -6.8, "PBE0-D3(BJ)": -5.4, "r²SCAN-D4": -4.7, "ωB97M(2)": -5.9, "CCSD(T)": -6.6}, "spread_across_methods_in_powers_of_ten": 2.1, "in_ωB97M-V": {"set_by": "the products' parting", "ΔH_kJ_per_mol": 286, "log10_of_the_prefactor_of_exp(−ΔH/RT)_per_s": 19.3}}, "400 °C": {"log10_of_the_rate_per_s": {"ωB97M-V": -2.8, "PBE0-D3(BJ)": -1.6, "r²SCAN-D4": -1.0, "ωB97M(2)": -2.1, "CCSD(T)": -2.7}, "spread_across_methods_in_powers_of_ten": 1.8, "in_ωB97M-V": {"set_by": "the products' parting", "ΔH_kJ_per_mol": 285, "log10_of_the_prefactor_of_exp(−ΔH/RT)_per_s": 19.3}}}, "species": [{"species": "Y(iBu)Cl2", "name": "dichloro(isobutyl)yttrium", "formula": "C4H9Cl2Y", "spin": "singlet", "starts_relaxed": {"by the learned potential": 32, "by DFT, until clearly higher": 3}, "in_PBE0-D3(BJ)": {"bonds_to_the_centre": [{"ligand": "iBu", "count": 1, "distances_Å": {"Y–C": 2.286}, "bond_order": 0.77, "relaxed_force_constant_N_per_m": 168, "ligand's_intrinsic_charge_e": -0.32}, {"ligand": "Cl", "count": 2, "distances_Å": {"Y–Cl": 2.466}, "bond_order": 0.88, "relaxed_force_constant_N_per_m": 170, "ligand's_intrinsic_charge_e": -0.47}], "angles_degrees": {"C–Y–Cl": [113, 119], "Cl–Y–Cl": [126]}, "centre's_charge_e": {"intrinsic": 1.25, "Bader": 2.07}, "dipole_moment_D": 4.17, "highest_filled_level_eV": -6.75, "orbital_gap_eV": 4.84, "zero_point_energy_kJ_per_mol": 318.8, "entropy_at_298_K_J_per_mol_K": 441, "strongest_harmonic_infrared_bands_[cm⁻¹,km/mol]": [[332, 56], [358, 97], [506, 36], [543, 40], [2680, 92]], "atoms_Å": "Y 0.000 0.000 0.000; C 1.925 0.680 -2.210; C 2.323 -0.341 -1.142; C 3.646 -1.007 -1.495; C 2.255 0.278 0.254; H 0.963 1.193 -2.032; H 1.868 0.233 -3.203; H 2.663 1.484 -2.227; H 1.586 -1.194 -1.212; H 3.905 -1.761 -0.751; H 4.438 -0.255 -1.501; H 3.615 -1.485 -2.478; H 2.751 -0.358 0.991; H 2.718 1.267 0.260; Cl -1.406 1.991 -0.376; Cl -0.787 -2.187 0.808"}}, {"species": "YCl2", "name": "yttrium dichloride", "formula": "Cl2Y", "spin": "doublet", "⟨S²⟩_in_ωB97M-V": 0.75, "starts_relaxed": {"by the learned potential": 8, "by DFT, until clearly higher": 3}, "in_PBE0-D3(BJ)": {"bonds_to_the_centre": [{"ligand": "Cl", "count": 2, "distances_Å": {"Y–Cl": 2.416}, "bond_order": 1.0, "relaxed_force_constant_N_per_m": 193, "ligand's_intrinsic_charge_e": -0.42}], "angles_degrees": {"Cl–Y–Cl": [125]}, "centre's_charge_e": {"intrinsic": 0.84, "Bader": 1.48}, "centre's_intrinsic_spin_population": 1.0, "dipole_moment_D": 3.05, "highest_filled_level_eV": -5.04, "orbital_gap_eV": 2.55, "zero_point_energy_kJ_per_mol": 4.7, "entropy_at_298_K_J_per_mol_K": 309, "strongest_harmonic_infrared_bands_[cm⁻¹,km/mol]": [[350, 23], [376, 106]], "atoms_Å": "Y 0.000 0.000 0.000; Cl 2.415 -0.073 0.029; Cl -1.364 0.538 -1.920"}}, {"species": "iBu", "name": "isobutyl radical", "formula": "C4H9", "smiles": "[CH2]C(C)C", "spin": "doublet", "⟨S²⟩_in_ωB97M-V": 0.753}], "run_times": ["search over shapes, conformers and spins, with the learned potential OrbMol-v2, 3 runs (3 to 16 atoms): 12 to 80 s each on 4 vCPUs (AMD EPYC).", "PBE0-D3(BJ) relaxations and vibrations, in the DFT code (16 atoms): 439 s on 8 vCPUs (AMD EPYC).", "single points in four functionals, with PBE0's charges and bond orders, in the DFT code (16 atoms): 150 s on 8 vCPUs (AMD EPYC).", "PBE0-D3(BJ) relaxations and vibrations, in the DFT code, 2 runs (3 to 13 atoms): 43 to 136 s each on 4 vCPUs (AMD EPYC).", "single points in four functionals, with PBE0's charges and bond orders, in the DFT code, 2 runs (3 to 13 atoms): 35 to 52 s each on 4 vCPUs (AMD EPYC).", "PBE0 single points without and with spin–orbit coupling, in the DFT code (16 atoms): 19 s on 8 vCPUs (AMD EPYC).", "CCSD(T) in a triple-zeta basis, and MP2 in a quadruple-zeta one, in the DFT code (16 atoms): 319 s on 16 vCPUs (AMD EPYC).", "PBE0 single points without and with spin–orbit coupling, in the DFT code, 2 runs (3 to 13 atoms): 21 to 27 s each on 4 vCPUs (AMD EPYC).", "CCSD(T) in a triple-zeta basis, and MP2 in a quadruple-zeta one, in the DFT code, 2 runs (3 to 13 atoms): 43 to 80 s each on 8 vCPUs (AMD EPYC).", "PBE0-D3(BJ) single points of the two unrelaxed fragments, in the DFT code (3 atoms): 14 s on 4 vCPUs (AMD EPYC)."]}